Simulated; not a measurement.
{"fragment": "SiH3Cl", "formula": "SiH3Cl", "covered_by": "Cl*, 14 in the cell, or 9.2 a nm²", "face": "TaSi₂(10-12)", "about": "Part of a network of reactions for the thermal atomic layer deposition of TaSi2 on itself. The slab was cut from the crystal at rev-vdW-DF2's lattice (a = 4.800, c = 6.586 Å), and is 7.6 Å thick, with its lowest 52% of atoms held and Si outermost. In rev-vdW-DF2 it had the lowest surface energy of 24 endings of 6 low-index faces that aren't polar, each in its smallest cell, at chemical potentials midway between those of the film's equilibria with its two neighbouring solids. In rev-vdW-DF2's tests of this slab with Cl, CO and an adatom, a finer k-mesh than the energies' moved an energy of adsorption by up to 0.009 eV (0.6%), a wider cell (where the site was the same) by 0.01 eV (0.7%), and more held layers by 0.06 eV (3.8%), where the percentages are of those energies' mean size.", "method": "Plane-wave PAW DFT in our DFT code. rev-vdW-DF2 made the structures and vibrations, from starts that learned potentials proposed, and r²SCAN+rVV10, optB88-vdW and RPBE are single points on those structures. optB88-vdW is close kin to rev-vdW-DF2, so their agreement shows little. RPBE has no dispersion, so it binds large fragments too weakly, to the slab and to each other. A star marks what is adsorbed. Energies are electronic, with no zero-point energy unless they say so. PET-MAD ran with D3 dispersion. The slab is Ta27Si60, with its lowest 45 atoms held, in a cell of 1.53 nm² by 27.5 Å, with a dipole correction. Its k-mesh is 2×2 shifted for structures and 3×3 shifted for energies, which are extrapolated from a Gaussian smearing of 0.2 eV. Each energy had a search for lower electronic states. rev-vdW-DF2's also tested for a magnet, and the other methods have spin only where it found one. In a bond or a structure the slab's atoms are marked (s) and the layer's (l), and z is from the slab's highest atom under the layer alone. Atoms count as bonded within 1.22 times the sum of their covalent radii plus 0.1 Å, and hollows of different stacking aren't told apart. Wavenumbers are with the slab held still, so by the reduced mass the stretch of a bond to one of its atoms is too low, by up to about half where that atom is much the lighter. The layer is held still too, so the stretch of a heavy atom's bond to one of its light atoms can be several times too low. The layer's copies are spectators, and whatever the equation names is added to them. Every structure has that same count, which stay whole on the slab but are arranged anew, and its energy is taken against the layer alone, as its own search arranged it, which needn't be the lowest way. What is added can squeeze the spectators into the rest of a small cell, which can cost more than on a wide face at this coverage. Only a metal atom that is added, bare or in a complex, may bond to spectators, and not if one of its ligands is their like. Any other bond to one counts as another species, and so as another step. Whether such a layer would form, or last at a process's temperature, isn't tested here.", "the_layer_alone_in_rev-vdW-DF2": {"copies_by_their_bonds": {"Cl to 1 Si and 1 Ta": 8, "Cl to 1 Si": 6}, "it_rebuilds_the_face": "It moves atoms of the slab by up to about 1.4 Å."}, "known_errors": ["Against 9 binding energies of H, O and small molecules on Ru, Rh and Ir, derived from measurements, the mean absolute error was 0.33 eV (29% of the mean size) in rev-vdW-DF2, 0.49 (43%) in r²SCAN+rVV10, 0.33 (29%) in optB88-vdW and 0.29 (25%) in RPBE. In rev-vdW-DF2, all of them were too strong. RPBE's error is mostly that of NH₃ and two alkanes, which it binds too weakly or not at all. In rev-vdW-DF2, 7 differences between them of over 0.2 eV (0.61 on average) were 25% off, and 100% had the right sign. So rev-vdW-DF2 missed our pass mark (0.2 eV and 25%, with differences under 50% off and 85% right in sign). Trends between faces are barely tested. No measured case had a halogen, a precursor or a large ligand, or was on Mo or a compound.", "That check is of clean faces. Among spectators only two values were checked, water's binding among O on Ru and CO's barrier to burning among O on Rh (with 0.44 of a layer, against the measured 0.5), and the mean absolute error was 0.18 eV (20% of the mean size) in rev-vdW-DF2, 0.33 (37%) in r²SCAN+rVV10, 0.18 (21%) in optB88-vdW and 0.27 (30%) in RPBE. These are too few for a pass.", "A lower arrangement may exist. A fragment that is no step's reactant has seldom had such a start.", "Of 161 random states and tops on covered faces, a search twice as long from another seed found one lower by over 0.1 eV for 29 (18%), by 1.12 eV at most, and only a higher one for 25. It found one for 1 of the 2 that had none.", "In 14 random cases with no spin in the narrower cells, VASP's r²SCAN+rVV10 gave the saddles' heights over their two ends within 0.008 eV of this program's on average (1.0% of their mean size), and 0.04 eV at worst."], "search": "The learned potential PET-MAD relaxed 112 starts, and then 144 changes to the lowest. The starts brought the free molecule down onto the layer or into a hole in it, or took its poses from the clean face, so a lower form may lie behind a barrier. Some were set aside, as one of the slab's atoms left its site (8 starts); it broke up (4 starts); a spectator rose out of contact with the slab (3 starts). Another learned potential relaxed the lowest again. DFT relaxed 4 of the proposed structures.", "reaction": "SiH3Cl(g) → SiH3Cl*", "its_energy_eV": {"covered": {"rev-vdW-DF2": -0.26, "r²SCAN+rVV10": -0.25, "optB88-vdW": -0.36, "RPBE": 0.13, "range": "0.49 eV, 196% of their mean size (0.11 eV without RPBE)", "signs": "differ, but only by RPBE's"}, "clean": {"rev-vdW-DF2": -0.96, "r²SCAN+rVV10": -1.03, "optB88-vdW": -0.81, "RPBE": -0.19}}, "rise_from_the_clean_face_eV": {"rev-vdW-DF2": 0.7, "r²SCAN+rVV10": 0.79, "optB88-vdW": 0.45, "RPBE": 0.32, "range": "0.47 eV, 83% of their mean size (0.34 eV without RPBE)", "signs": "agree"}, "in_rev-vdW-DF2": {"bonded": "it lies clear of the slab", "bonded_on_the_clean_face": "Si to 1 Si and 2 Ta; H to 1 Ta (×2)", "bonds_to_the_slab_Å": "none, and the nearest contact is 4.52 Å", "own_bonds_Å": {"Si1–H2": 1.49, "Si1–H3": 1.49, "Si1–H4": 1.49, "Si1–Cl5": 2.07}, "bader_charge_e": 0.01, "bader_charges_e": {"Si1": 2.69, "H2": -0.64, "H3": -0.65, "H4": -0.64, "Cl5": -0.75}, "work_function_eV": {"the_layer_alone": 5.46, "with_it": 5.48}, "wavenumbers_cm-1": "26 34 39 46 70 125 517 637 642 914 926 928 2172 2188 2196", "to_the_nearest_spectators_Å": ["H2–Cl(l) 3.30", "H3–Cl(l) 3.47", "Cl5–Cl(l) 3.70"], "structure_Å": "Si1 0.00 0.00 3.71; H2 -0.07 1.28 2.96; H3 0.78 -1.01 2.94; H4 0.60 0.21 5.05; Cl5 -1.93 -0.72 3.96; Cl(l) 2.23 3.22 1.61; Cl(l) 2.35 -2.99 0.57; Cl(l) -1.30 -3.60 1.73"}, "notes": ["SiH3Cl* is bound differently on the clean face (Si to 1 Si and 2 Ta; H to 1 Ta (×2)), so the two faces' values are of unlike states."], "doubts": ["Some of these results are doubtful; see the notes after them."], "notes_on_the_results": {"doubts": ["SiH3Cl*, with the layer, moves an atom of the slab by about 2.01 Å, so it doesn't simply lie on the face as that was cut.", "On PET-MAD 7 of 40 starts of SiH3Cl* on the clean face broke up, so it may split as it lands. Its state is only the lowest that stayed whole.", "The layer itself may not last. In rev-vdW-DF2 a structure of it in which one of the slab's atoms left its site lay 0.32 eV lower, and was set aside."]}, "run_times": ["a search for a fragment's layers with the learned potential PET-MAD (108 atoms): 3,490 s on 16 vCPUs (AMD EPYC).", "anneals by molecular dynamics, and relaxations with a learned potential, and not DFT (101 atoms): 125 s on one shared H100.", "relaxations with a learned potential, and not DFT, 2 runs (101 to 106 atoms): 1 s each on one shared H100.", "rev-vdW-DF2 relaxation of a slab in our DFT code, 9 runs (101 to 106 atoms): 117 to 382 s each on 16 vCPUs (AMD EPYC, Intel Xeon).", "rev-vdW-DF2 single point on a slab in our DFT code, with a search for lower electronic states, 6 runs (101 to 106 atoms): 36 to 532 s each on 16 vCPUs (AMD EPYC).", "a search for a fragment's poses with the learned potential PET-MAD (92 atoms): 499 s on 16 vCPUs (AMD EPYC).", "a search for a fragment's poses among spectators with the learned potential PET-MAD (106 atoms): 906 s on 16 vCPUs (AMD EPYC).", "r²SCAN+rVV10 single point on a slab in our DFT code, with a search for lower electronic states, 3 runs (101 to 106 atoms): 228 to 418 s each on 16 vCPUs (AMD EPYC, Intel Xeon).", "optB88-vdW single point on a slab in our DFT code, with a search for lower electronic states, 3 runs (101 to 106 atoms): 89 to 117 s each on 16 vCPUs (AMD EPYC, Intel Xeon).", "RPBE single point on a slab in our DFT code, with a search for lower electronic states, 3 runs (101 to 106 atoms): 91 to 97 s each on 16 vCPUs (AMD EPYC, Intel Xeon).", "rev-vdW-DF2 force constants of an adsorbate by finite differences in our DFT code (106 atoms): 615 s on 16 vCPUs (AMD EPYC)."]}